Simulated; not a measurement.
{"material": "amorphous Si₅₀B₃₁Ti₁₉ oxide", "nominal_atomic_percent": {"B": 10.9, "O": 64.85, "Si": 17.57, "Ti": 6.68}, "how_its_cells_were_made": "The learned potential PET-MAD-S 1.6 cooled 6 melts of about 99 atoms (starting temperature 4300 to 4500 K) at 120 K/ps, with its pressure corrected to DFT's, to 45% of their starting temperature, and then to 300 K in a few ps. VASP, in r²SCAN+rVV10 without spin, then relaxed each glass's atoms and volume at 0 K. Springs kept the hot anions from pairing. So fast a quench leaves more disorder than a real glass has, and the composition may really crystallise or unmix.", "cell": "Number 6 of 6. One cell's values scatter about the glass's.", "atoms_in_the_cell": {"B": 10, "O": 63, "Si": 17, "Ti": 7}, "structure": {"method": "A learned potential's quench, last relaxed in r²SCAN+rVV10 by our DFT code.", "cubic_cell_side_angstrom": 10.845, "positions_angstrom": {"B": [[9.54, 5.53, 0.08], [8.04, 5.5, 4.01], [9.16, 4.11, 2.16], [8.31, 1.16, 9.97], [10.51, 8.45, 10.63], [9.15, 10.09, 8.91], [7.32, 0.91, 1.19], [0.78, 6.33, 9.99], [1.44, 1.08, 0.97], [4.65, 4.12, 7.62]], "O": [[7.23, 1.97, 9.76], [5.33, 3.38, 0.23], [8.83, 6.3, 10.05], [9.92, 2.98, 2.05], [10.16, 0.42, 2.98], [5.35, 10.29, 3.74], [2.98, 3.42, 9.99], [8.2, 5.03, 7.88], [9.98, 4.22, 6.09], [1.37, 1.82, 2.11], [5.65, 9.01, 7.29], [5.52, 7.85, 4.54], [0.42, 7.65, 9.84], [3.22, 1.6, 5.19], [7.68, 2.91, 6.54], [5.61, 3.7, 8.5], [4.12, 9.82, 1.39], [4.18, 5.74, 10.36], [6.88, 7.2, 8.66], [7.84, 9.66, 8.57], [3.16, 7.27, 5.78], [4.41, 3.39, 6.5], [9.17, 0.69, 9.07], [0.06, 5.49, 10.81], [1.71, 3.55, 6.24], [6.25, 0.6, 6.32], [7.72, 5.34, 5.33], [1.99, 1.61, 8.45], [4.4, 1.5, 2.43], [7.81, 6.7, 3.39], [3.68, 6.41, 3.26], [3.2, 4.02, 4.19], [0.38, 0.29, 0.62], [4.58, 1.45, 9.42], [1.26, 10.82, 5.83], [8.62, 4.42, 3.39], [6.3, 2.35, 4.42], [2.73, 10.51, 3.53], [9.58, 9.39, 10.2], [0.98, 7.93, 6.96], [3.68, 9.9, 5.91], [8.89, 4.89, 1.08], [7.42, 9.36, 4.91], [6.24, 8.31, 1.64], [8.51, 0.94, 5.04], [5.64, 9.13, 10.0], [5.43, 4.44, 2.86], [0.23, 2.5, 4.4], [10.2, 9.83, 7.89], [9.3, 7.37, 7.56], [2.09, 9.98, 8.19], [1.8, 5.82, 9.29], [7.27, 2.03, 1.91], [3.93, 5.25, 7.79], [8.51, 9.47, 2.68], [2.54, 1.07, 0.18], [8.51, 0.7, 0.45], [6.36, 0.01, 1.01], [3.51, 7.69, 8.6], [3.19, 4.44, 1.56], [10.62, 8.53, 1.16], [10.66, 1.83, 6.96], [9.96, 8.99, 5.43]], "Si": [[4.16, 10.75, 2.75], [3.11, 3.15, 5.56], [10.81, 1.95, 2.94], [5.56, 9.47, 0.72], [3.93, 4.27, 0.14], [0.2, 3.02, 5.95], [5.73, 2.59, 9.66], [7.19, 1.71, 5.6], [3.37, 6.16, 9.0], [2.69, 0.09, 5.11], [4.09, 7.2, 4.57], [8.4, 4.35, 6.44], [3.0, 1.81, 9.67], [3.86, 4.81, 2.97], [6.5, 8.78, 8.65], [10.32, 8.46, 6.93], [8.32, 6.5, 8.53]], "Ti": [[7.03, 8.31, 3.28], [9.04, 10.18, 4.4], [9.85, 10.19, 1.32], [5.69, 9.86, 5.67], [5.76, 2.63, 2.76], [0.84, 0.43, 7.61], [2.68, 8.6, 7.25]]}}, "density": {"method": "The volume that VASP's r²SCAN+rVV10 gave after the learned potential's quench.", "known_error": "It was 4% from the measured density (root mean square) in 45 oxide glasses and dense films.", "g_per_cm3": 2.51}, "thermal_conductivity": {"method": "Calculated by the harmonic theory of Allen and Feldman, in r²SCAN+rVV10 without spin, by our plane-wave PAW DFT code. That relaxed the cell's atoms again at its volume, to 0.003 eV/Å, and found its force constants by perturbation theory, at 500 eV and Γ. They were interpolated to 4×4×4 wavevectors, with the long-ranged forces of the Born charges. A mode's diffusivity sums its couplings to the others by the heat flux, and we gave that sum's delta function a Gaussian's standard deviation of 1.6 meV, which is four spacings of the lower half of the modes. The modes have Bose–Einstein statistics, and the structure is frozen at every temperature. Anharmonicity, the long free paths of sound waves, any electrons' heat and a film's interfaces are left out.", "known_error": "It usually reads low, and it failed its check on films. For about 55 bulk oxide glasses at room temperature, it gave a median 0.8 of the measured value, and 0.65 to 1.1 for eight in ten. About a quarter of those were measured as diffusivities, which we multiplied by our own heat capacities. For 19 oxide and nitride films the median was 0.8 too, but that range was 0.5 to 1.6, and it predicted the changes between one laboratory's films no better than assuming none. In–Zn and In–Ga–Zn oxides read 0.45 to 0.75, and no oxide of Hf or Zr could be checked. Other temperatures are nearly unchecked, and the cold values can be much lower still, as Si₃N₄'s was at 100 K.", "cautions": ["Some of these results are doubtful; see the notes after them."], "at_300_k_w_per_m_k": 0.762, "along_x_y_and_z_at_300_k_w_per_m_k": [0.675, 0.758, 0.852], "by_temperature_w_per_m_k": {"100 K": 0.383, "150 K": 0.528, "200 K": 0.63, "250 K": 0.705, "300 K": 0.762, "400 K": 0.841, "500 K": 0.893, "600 K": 0.927}, "notes_on_the_results": {"cautions": ["In this cell, some interpolated modes away from Γ are imaginary, and are left out."]}}, "dielectric_response": {"method": "Perturbation theory in r²SCAN+rVV10 by our DFT code, on a shifted 2×2×2 mesh, with the ions' part from the harmonic modes at Γ. One soft mode can dominate that part in a cell.", "known_error": "These weren't themselves checked against measurements. In 356 oxide cells both constants were a median 2% above those of a method in VASP, whose static constant erred by about 25% against measured oxides. That one was 1.6 to 1.8 times too high for five of nine films with much La or Zr, and only 0.4 to 0.6 of the four highest measured constants, those of Nb₂O₅, SrTa₂O₆, LaLuO₃ and a bismuth borate.", "electronic_dielectric_constant": 2.69, "static_dielectric_constant": 5.83, "mean_born_charges_e": {"B": 2.42, "O": -1.76, "Si": 3.43, "Ti": 4.06}}, "run_times": ["r²SCAN+rVV10 relaxation, perturbation theory with a field and Allen–Feldman sums in our DFT code (97 atoms): 411 s on 16 vCPUs (AMD EPYC)."]}